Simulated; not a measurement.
{"film": "amorphous In–Ga–Zn oxide (In:Ga:Zn = 1:2:1)", "defect": "one H in an oxygen vacancy", "method": "Plane-wave PAW DFT in VASP 6.6.1, with the potentials In_d, Ga_d_GW, Zn, O and H, at 450 eV, in a periodic amorphous cell of about 72 metal atoms, made self-consistent at the one k-point (¼, ¼, ¼). Each run begins with a rough one in PBEsol, which in a charged cell gives a BRMIX warning, as it starts from neutral atoms. Every run is a single point at a structure that r²SCAN relaxed in our DFT code, in a cell that a learned potential had quenched. A defect's structure is a minimum from a search about one site. It needn't be the lowest there, nor its charge the stable one. The cell has one defect for about 100 O, and a uniform background cancels any charge. Its O are matched to the perfect film's by the least movement, which also names any vacant site, and a distance from the defect is from the nearest of that site and its H. r²SCAN and LAK are meta-GGAs, and HSE06 is a screened hybrid. A hyperfine coupling, as ESR or ENDOR sees it, is between the cell's one unpaired electron and a nucleus, with the atoms at rest, scalar relativity and no spin–orbit coupling. It has an isotropic (Fermi contact) part and a dipolar one, and its principal values include both. The core's polarisation is included for O, and left out for the metals. The nuclear g-factors are 5.586 for ¹H, −0.758 for ¹⁷O, 1.231 for ¹¹⁵In, 1.344 for ⁶⁹Ga and 0.350 for ⁶⁷Zn, from PySCF's table. An atom's spin is that within its own sphere, so the atoms' spins add up to less than one, and H's small sphere holds only about 37% of a neutral H atom's. The spread is the share of the atoms over which the spin lies, by the participation ratio of their spins' sizes. The pattern's standard deviation is that in field of all the ESR lines together, resolved splittings included, from the couplings of all the cell's In, Ga and H, taken as those isotopes, over all directions, at a g of 2 and in a much greater field. It isn't one line's width, and where one nucleus gives most of it, ESR may see separate lines. In, Ga and Zn count as bonded to O within 2.65, 2.35 and 2.5 Å, and to H within 2.45, 2.2 and 2.25, and H to O within 1.3.", "film's_making": "The film is modelled by 8 cubic, periodic and stoichiometric cells of 171 atoms, with no surface and no hydrogen of their own. A learned potential cooled each from a melt, at 10 K/ps from 1,900 to 700 K, at no pressure. r²SCAN relaxed the cells to zero pressure, though a cube keeps a shear stress of about 1 GPa, and aged them: it put a vacancy (neutral, and +2) or a proton at each O, or a hydride beside each metal atom, relaxed, undid that and relaxed again, and kept any form that was over 0.04 eV lower with no O–O or metal–metal bond. A wider search can still find lower ones. A sputtered or ALD film isn't made so, and its structure may differ.", "known_errors": "Such a form is almost never the stable one, and many sites have none. Of about 2,100, 99% lay over the mean of the two neighbouring charges in HSE06, and a neutral H atom by 1.7 to 3.2 eV. In eight small radicals in r²SCAN, each element's largest principal values were on average within 3% of those of PySCF with all electrons. In another, whose spin lies in a p orbital of O, r²SCAN's isotropic part there was 50% too large, and HSE06's 4%. At a Zn with spin in its d shell, the core's term that is left out can exceed the isotropic coupling. In six defects' cells in r²SCAN, four k-points moved the largest isotropic coupling by at most 3%, though in three the gap closed, so a larger cell, which wasn't tried, might not hold the electron so. LAK's and HSE06's values are at r²SCAN's structure, and would differ at their own. No second code has repeated a film.", "lab_check": "Against the largest principal values at ten nuclei, of interstitial Zn in ZnSe, H in CaF₂, muonium in MgO and the radicals ZnH, GaO and InO, HSE06's median miss was 5%, with eight within 30%, which passes our bars of 15% and three quarters. r²SCAN's was 5%, and LAK's 6%. But the only Ga and In among them, in GaO and InO, were 46 and 68% too small in HSE06, 30 and 44% in r²SCAN, and 10 and 12% in LAK. We found no measured coupling of a vacancy, or in a film.", "series": "Hyperfine couplings: single H atoms in oxygen vacancies in amorphous In–Ga–Zn oxide (In:Ga:Zn = 1:2:1)", "cell": {"name": "cell 7, site 159", "atoms_with_no_defect": "In18 Ga36 Zn18 O99", "side_Å": 12.81, "film's_density_g/cm³": 5.66}, "charge": "0", "hydrogen_is": "H on metal", "metals_about_the_vacant_site_in_the_perfect_film": "Ga2Zn", "atoms_within_4_Å_of_the_defect_or_described_below,_by_their_numbers_in_this_cell,_xyz_in_Å": "the vacant site: 0.20 0.00 -0.14; H 170: 0.00 0.00 0.00; Ga 45: -1.24 -0.40 -0.88; Ga 27: 1.81 0.22 0.78; O 121: 2.30 1.08 -0.84; Zn 56: 0.36 -1.95 1.58; O 122: -2.63 -0.17 0.40; O 106: -0.60 -1.77 -2.02; O 125: 1.34 1.78 1.61; O 132: -0.57 -0.53 2.65; Ga 33: -0.19 2.68 1.05; O 83: -0.17 2.80 -0.79; O 141: 2.38 -1.44 -1.47; Ga 40: -2.07 0.38 2.06; O 117: -1.90 0.52 -2.31; O 115: -1.02 -2.85 0.40; Ga 30: 1.66 2.70 -1.14; O 156: -1.52 2.14 2.17; Zn 55: 1.59 -1.07 -3.22; Ga 20: -0.42 -3.44 -1.23; O 77: 1.94 -3.10 0.89; O 146: 3.76 -0.65 0.95; O 161: 1.00 0.70 -3.80; In 15: 3.96 -0.08 -1.13; In 6: 5.64 0.36 1.70", "about_this_form": ["This form is a separate and much higher structure, and not the next lower charge's form with one electron fewer.", "In r²SCAN this form's highest filled level lies over the conduction edge or within 0.3 eV of it, so in a larger cell the band may take its electrons."], "electrons": "one more than O²⁻, OH⁻, H⁻ and H₂ need", "spin's_spread": {"r²SCAN": 0.034, "LAK": 0.033, "HSE06": 0.03}, "atom_with_the_most_spin_in_its_sphere": {"r²SCAN": "Ga 27", "LAK": "Ga 27", "HSE06": "Ga 27"}, "nuclei,_which_are_any_H_and_the_atoms_with_the_most_spin_or_contact_density": [{"nucleus": "¹H of atom 170", "neighbours_(and_how_many_O_each_metal_has)": "Ga at 1.58 Å (3 O), Ga at 1.99 Å (3 O); nearest O at 2.66 and 2.67 Å", "spin_in_s,_p_and_d": {"r²SCAN": "0.007 0.004 0.000", "LAK": "0.004 0.004 0.000", "HSE06": "0.006 0.004 0.000"}, "isotropic_coupling_MHz": {"r²SCAN": 27.9, "LAK": 14.4, "HSE06": 24.0}, "principal_values_MHz": {"r²SCAN": [18.4, 18.7, 46.5], "LAK": [4.2, 4.4, 34.6], "HSE06": [13.7, 14.1, 44.3]}}, {"nucleus": "⁶⁹Ga of atom 27", "neighbours": "O at 1.84, 1.89 and 2.14 Å; H at 1.99 Å; nearest metal Zn at 2.73 Å", "from_the_defect_Å": 1.87, "in_the_perfect_film": "O at 1.85, 1.90, 1.92, 1.94 and 2.10 Å; nearest metal In at 3.12 Å", "moved_from_there_Å": 2.9, "spin_in_s,_p_and_d": {"r²SCAN": "0.175 0.104 0.001", "LAK": "0.185 0.109 0.000", "HSE06": "0.189 0.109 0.004"}, "isotropic_coupling_MHz": {"r²SCAN": 3468, "LAK": 3713, "HSE06": 3704}, "principal_values_MHz": {"r²SCAN": [3405, 3408, 3592], "LAK": [3643, 3645, 3851], "HSE06": [3636, 3638, 3837]}}, {"nucleus": "⁶⁹Ga of atom 45", "neighbours": "O at 1.83, 1.89 and 1.90 Å; H at 1.58 Å; nearest metal Zn at 3.04 Å", "from_the_defect_Å": 1.58, "in_the_perfect_film": "O at 1.84, 1.91, 1.92, 1.97 and 2.14 Å; nearest metal Ga at 2.92 Å", "moved_from_there_Å": 0.38, "spin_in_s,_p_and_d": {"r²SCAN": "0.029 0.028 0.003", "LAK": "0.031 0.029 0.003", "HSE06": "0.030 0.029 0.003"}, "isotropic_coupling_MHz": {"r²SCAN": 574, "LAK": 590, "HSE06": 585}, "principal_values_MHz": {"r²SCAN": [555, 556, 611], "LAK": [570, 571, 628], "HSE06": [566, 567, 624]}}, {"nucleus": "⁶⁷Zn of atom 56", "neighbours": "O at 2.01, 2.02, 2.03 and 2.07 Å; nearest metal Ga at 2.73 Å", "from_the_defect_Å": 2.53, "in_the_perfect_film": "O at 1.99, 2.05, 2.18, 2.24, 2.33 and 2.36 Å; nearest metal Ga at 3.08 Å", "moved_from_there_Å": 0.36, "spin_in_s,_p_and_d": {"r²SCAN": "0.019 0.020 0.018", "LAK": "0.019 0.021 0.017", "HSE06": "0.022 0.022 0.016"}, "isotropic_coupling_MHz": {"r²SCAN": 88, "LAK": 83, "HSE06": 95}, "principal_values_MHz": {"r²SCAN": [81, 84, 99], "LAK": [75, 79, 94], "HSE06": [88, 91, 106]}}, {"nucleus": "¹⁷O of atom 125", "neighbours_(and_how_many_O_each_metal_has)": "Ga at 1.84 Å (3 O), Ga at 1.86 Å (4 O), Zn at 2.05 Å (5 O)", "from_the_defect_Å": 2.75, "in_the_perfect_film": "Ga at 1.88 Å (4 O), Ga at 1.92 Å (5 O), Zn at 1.95 Å (4 O)", "moved_from_there_Å": 0.64, "spin_in_s,_p_and_d": {"r²SCAN": "0.004 0.049 0.000", "LAK": "0.005 0.053 0.000", "HSE06": "0.005 0.050 0.000"}, "isotropic_coupling_MHz": {"r²SCAN": -39.9, "LAK": -41.8, "HSE06": -39.9}, "principal_values_MHz": {"r²SCAN": [-29.4, -29.8, -60.5], "LAK": [-31.2, -31.7, -62.5], "HSE06": [-29.4, -29.5, -60.9]}}, {"nucleus": "¹⁷O of atom 146", "neighbours_(and_how_many_O_each_metal_has)": "Ga at 1.91 Å (5 O), Ga at 2.14 Å (3 O), In at 2.16 Å (5 O), In at 2.26 Å (5 O)", "from_the_defect_Å": 3.78, "in_the_perfect_film": "Ga at 1.83 Å (5 O), In at 2.05 Å (5 O), In at 2.12 Å (5 O)", "moved_from_there_Å": 0.55, "spin_in_s,_p_and_d": {"r²SCAN": "0.008 0.038 0.000", "LAK": "0.008 0.042 0.000", "HSE06": "0.008 0.039 0.000"}, "isotropic_coupling_MHz": {"r²SCAN": -75.6, "LAK": -74.3, "HSE06": -76.0}, "principal_values_MHz": {"r²SCAN": [-67.9, -68.0, -90.8], "LAK": [-66.2, -66.3, -90.3], "HSE06": [-67.6, -67.9, -92.5]}}, {"nucleus": "¹¹⁵In of atom 6", "neighbours": "O at 2.09, 2.10, 2.11, 2.20 and 2.26 Å; nearest metal In at 3.24 Å", "from_the_defect_Å": 5.76, "in_the_perfect_film": "O at 2.08, 2.09, 2.10, 2.12 and 2.27 Å; nearest metal In at 3.29 Å", "moved_from_there_Å": 0.06, "spin_in_s,_p_and_d": {"r²SCAN": "0.007 0.002 0.001", "LAK": "0.006 0.002 0.001", "HSE06": "0.006 0.002 0.001"}, "isotropic_coupling_MHz": {"r²SCAN": 209, "LAK": 158, "HSE06": 160}, "principal_values_MHz": {"r²SCAN": [206, 207, 215], "LAK": [155, 156, 164], "HSE06": [157, 157, 166]}}], "ESR_pattern's_standard_deviation_mT": {"whole": {"r²SCAN": 142.5, "LAK": 151.3, "HSE06": 150.9}, "without_the_nucleus_that_adds_most": {"r²SCAN": 33.3, "LAK": 29.6, "HSE06": 29.4}}, "run_times": ["r²SCAN single point with spin, and hyperfine couplings, in VASP (171 atoms): 3,717 s on 16 vCPUs (AMD EPYC).", "LAK single point with spin, and hyperfine couplings, in VASP (171 atoms): 1,803 s on 16 vCPUs (Intel Xeon).", "HSE06 single point with spin, and hyperfine couplings, in VASP (171 atoms): 2,735 s on 32 vCPUs (Intel Xeon)."]}